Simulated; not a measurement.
{"formula": "Rb2Pu2HfSe6", "space_group": "C2/m", "property": "electric field gradients and quadrupole couplings", "method": {"name": "r²SCAN+rVV10", "program": "dft", "known_error": "In our tests on 74 crystals, none a known magnet or with a U, 83 quadrupole couplings lay typically 10% from the measured ones, but small ones can be far off, and in four salts with nearly degenerate d orbitals Fe's Mössbauer splittings were mostly 1.6 to 3 times too large."}, "notes": ["The gradients are for atoms at rest. Vzz is the tensor's principal value of largest size. A coupling is the size of eQVzz/h, for the isotope's tabulated quadrupole moment Q (Stone, IAEA, INDC(NDS)-0833, 2021). A site's number counts its element's sites in the structure's order.", "Spin–orbit coupling is left out, which can move the gradients at and beside Pu and Hf. In our tests it moved some heavy elements' by next to nothing, and Bi's in Bi₂Se₃ by over half.", "The gradients are those of the magnetic state, whose order, uneven filling of the orbitals or slight distortion can give a site a gradient or an asymmetry that the structure's symmetry forbids. Where it makes a site's atoms differ, the largest is given. An NQR line leaves out the hyperfine field of that order, which would split it.", "The remaining notes are on the crystal's structure and ground state.", "A partly filled 5f shell has several states in r²SCAN, and a calculation can end in one that is up to 0.1 eV per atom above the lowest, with another gap and another ranking of the magnetic orders.", "r²SCAN puts the filled 5f levels of plutonium too high and the empty ones too low, so the real gap may be much wider than r²SCAN's.", "r²SCAN+rVV10 can choose the wrong magnetic order, or give one to a crystal that really has none."], "caution": "The crystal's structure or ground state is in some doubt; see the notes after the results.", "structure": {"cell": {"a": 7.228, "b": 12.284, "c": 8.369, "beta": 107.25}, "sites": [["Rb", "4g", 0, 0.1726, 0], ["Pu", "4h", 0, 0.3332, 0.5], ["Hf", "2c", 0, 0, 0.5], ["Se", "4i", 0.2419, 0, 0.3087], ["Se", "8j", 0.223, 0.1546, 0.6933]], "relaxed_in": "r²SCAN+rVV10", "starting_structure": "a calculated one from the Alexandria database"}, "values": {"sites": {"Rb": {"Vzz_1e21_V_per_m2": -4.51, "asymmetry": 0.21, "Vzz_axis": "at 45° to its shortest bond (to Se)", "isotope": "87Rb", "quadrupole_coupling_size_MHz": 14.6, "highest_NQR_line_MHz": 7.34}, "Pu": {"Vzz_1e21_V_per_m2": null}, "Hf": {"Vzz_1e21_V_per_m2": 2.08, "asymmetry": 0.36, "isotope": "177Hf", "quadrupole_coupling_size_MHz": 169, "highest_NQR_line_MHz": 35.8}, "Se1": {"Vzz_1e21_V_per_m2": 2.95, "asymmetry": 0.33}, "Se2": {"Vzz_1e21_V_per_m2": 4.29, "asymmetry": 0.53}}}, "ground_state": {"method": "r²SCAN+rVV10", "program": "dft", "energy_above_hull_meV_per_atom": 9, "magnetic_order": "ferromagnetic", "kind_of_order_is_decided_in_this_method": false}, "notes_on_the_results": {"notes": ["In 10²¹ V/m², Vzz comes out as +15.1 (asymmetry 0.16) at Pu. That isn't given as a value, since the f shell may be partly filled, and this calculation can't be relied on for which of its orbitals are filled.", "The remaining notes are on the crystal's structure and ground state.", "The ground state's moments on plutonium are the spins alone, without the orbital moments that spin–orbit coupling brings. The real moments on plutonium, and their order, may be quite different, or they may vanish.", "The magnetic order is undecided, since the lowest states are too close to rank with confidence."]}, "run_times": {"this_property": ["r²SCAN+rVV10 single point with electric field gradients (11 atoms, 144 k-points, spin-polarised): 1.9 min on 16 vCPUs (Intel Xeon)."]}}